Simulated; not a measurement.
{"formula": "TaWMo2", "space_group": "Immm", "property": "plasma frequency and Fermi velocity", "method": {"name": "r²SCAN", "program": "The DFT code and BoltzTraP2 26.3.1", "known_error": "In our tests on 28 metals, its plasma frequencies missed the measured ones by 13% in the median and were mostly too high, most of all in the magnets Fe and FeSn, at 1.7 and 2.6 times the measured."}, "notes": ["BoltzTraP2 interpolated the bands from 3775 irreducible k-points. The sums over the Fermi surface are at 300 K, without spin–orbit coupling. The plasma frequency is Drude's, unscreened. All electrons are taken to have one mean free path λ, which isn't calculated. Correlations that make electrons heavier are left out."], "caution": "The crystal's structure or ground state is in some doubt; see the notes after the results.", "values": {"plasma_frequency_eV": 6.89, "rms_fermi_velocity_1e5_m_per_s": 8.96, "resistivity_times_mean_free_path_1e-16_ohm_m2": 9.75, "lowest_plasma_frequency_eV": 6.59, "highest_plasma_frequency_eV": 7.12, "resistivity_times_mean_free_path_along_best_axis_1e-16_ohm_m2": 9.01, "resistivity_times_mean_free_path_along_worst_axis_1e-16_ohm_m2": 10.9}, "structure": {"cell": {"a": 3.189, "b": 4.522, "c": 8.992}, "sites": [["Ta", "2a", 0, 0, 0], ["W", "2c", 0.5, 0.5, 0], ["Mo", "4j", 0.5, 0, 0.2532]], "relaxed_in": "r²SCAN", "starting_structure": "a calculated one from the Alexandria database"}, "ground_state": {"method": "r²SCAN", "program": "dft", "energy_above_hull_meV_per_atom": 39, "magnetic_order": "none"}, "notes_on_the_results": {"notes": ["The plasma frequency is 7.12 eV along b, 6.95 along a and 6.59 along c, with a root mean square of 6.89. On their own k-mesh, these sums have 0.37 states per eV and atom at the Fermi level.", "The resistivity times λ is 9.01 × 10⁻¹⁶ Ω m² along b, 9.56 along a and 10.9 along c, with a harmonic mean of 9.75.", "The remaining notes are on the crystal's structure and ground state.", "Another structure of this formula, one from OQMD in space group Fm-3m, lies 37 meV per atom below the crystal."]}, "run_times": {"this_property": ["r²SCAN single point with band energies, 5 runs (4 atoms, 648 k-points): from 14 s to 23 s (both of those: bands at 320 k-points) on 4 vCPUs (Intel Xeon), summing to 95 s.", "r²SCAN single point with band energies, 3 runs (4 atoms, 648 k-points): from 10 s (bands at 1,272 k-points) to 17 s (bands at 1,887 k-points) on 16 vCPUs (Intel Xeon), summing to 40 s.", "BoltzTraP2, band interpolation and Boltzmann transport, 3 runs (4 atoms, 6 bands): from 10 s (188 irreducible k-points) to 16 s (1,272 irreducible k-points) on 4 vCPUs (AMD EPYC), summing to 38 s.", "BoltzTraP2, band interpolation and Boltzmann transport (4 atoms, 6 bands, 3,775 irreducible k-points): 56 s on 32 vCPUs (AMD EPYC).", "Together these used 49 vCPU-minutes."]}}